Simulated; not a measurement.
{"formula": "MgCr6P4", "space_group": "P-6m2", "property": "magnetic moments under pressure", "method": {"name": "r²SCAN, from cells of slightly less and more volume with the shape and atoms relaxed, at 0 K", "program": "dft", "known_error": "In our tests of r²SCAN on three strongly magnetic metals, the net moment's fall with pressure was within 12% of the measured one in two of them, but three times too small in YFe₂, and in 29 crystals whose d ln m/d ln V was 1 or more, another meta-GGA found no magnetic order in half, and typically differed by a factor of two in the rest."}, "notes": ["r²SCAN can give V, Cr or Mn moments that are too large, or that the real metal lacks, and may then make it far too soft. In one test, on ten metals in which a third or more of the atoms were of those elements and had at least 1 μB, three bulk moduli were 24 to 43% below the measured ones, and the rest within 18%.", "The remaining notes are on the crystal's structure and ground state.", "r²SCAN puts the magnetic metals Cr, Fe and Co too low in energy beside many of their compounds, so one that has been made can seem unstable, most of all where that element is among its competing phases.", "r²SCAN can give a metal moments that are too large, or that the real one lacks, and can choose the wrong order.", "r²SCAN's large moments on Cr made several metals' volumes over 5% too large in our tests."], "caution": "The crystal's structure or ground state is in some doubt; see the notes after the results.", "structure": {"cell": {"a": 7.097, "c": 3.498}, "sites": [["Mg", "1a", 0, 0, 0], ["Cr", "3j", 0.5397, 0.4603, 0], ["Cr", "3k", 0.2052, 0.7948, 0.5], ["P", "1c", "1/3", "2/3", 0], ["P", "3k", 0.8244, 0.1756, 0.5]], "relaxed_in": "r²SCAN", "starting_structure": "a calculated one from the Open Quantum Materials Database"}, "values": {"log_moment_slope_with_log_volume": 1.67, "hydrostatic_bulk_modulus_GPa": 102}, "ground_state": {"method": "r²SCAN", "program": "dft", "energy_above_hull_meV_per_atom": 14, "magnetic_order": "antiferromagnetic"}, "notes_on_the_results": {"notes": ["With 2% less and more volume (steps of 0.02 in ln V), and the shape and atoms relaxed, in the same magnetic order, the pressure changes by +2.17 and −1.92 GPa, which is a bulk modulus of 102 GPa. Each 1% of volume changes a by 0.32% and c by 0.36%.", "The integral of the spin density's size, which is 1.58 μB per atom, changes by −3.33% when squeezed and by +3.35% when stretched, so d ln m/d ln V is 1.67.", "The remaining notes are on the crystal's structure and ground state.", "A non-collinear magnetic order, of which none was calculated, is likely to be lower.", "In its magnetic order, a distortion strains the crystal by up to 0.5% and shifts atoms by up to 0.08 Å, which is averaged out in the structure that is given."]}, "run_times": {"this_property": ["r²SCAN relaxation in a fixed cell, 6 runs (22 atoms, 300 k-points, spin-polarised): from 42 s (2 steps) to 2.3 min (6 steps) on 16 vCPUs, summing to 7.5 min."]}}